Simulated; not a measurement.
{"formula": "Pd12CuAu6", "space_group": "R-3", "property": "Mössbauer parameters", "of": {"nucleus": "197Au"}, "method": {"name": "r²SCAN", "program": "dft", "known_error": "Those of linear gold(I) were 11 to 38% too small, and those of square-planar gold(III) up to 1.9 mm/s off, most of all where the measured one is near zero. These runs use the DFT code's usual PAW data, as the ground state did."}, "notes": ["The hyperfine field rests on the calculated magnetic order, leaves out its orbital and dipolar parts, which can be as large, and isn't given as a value. It has hardly been tested at this nucleus, and may be several times off.", "Spin–orbit coupling is left out, which can move the gradients at and beside Au. In our tests it moved some heavy elements' by next to nothing, and Bi's in Bi₂Se₃ by over half.", "The gradients are those of the magnetic state, whose order, uneven filling of the orbitals or slight distortion can give a site a gradient or an asymmetry that the structure's symmetry forbids.", "Where the asymmetry is near 1, the signs and Vzz's axis say little."], "caution": "The crystal's structure or ground state is in some doubt; see the notes after the results.", "structure": {"cell": {"a": 12.242, "c": 6.843}, "sites": [["Pd", "18f", 0.0173, 0.1371, 0.6717], ["Pd", "18f", 0.0754, 0.5626, 0.6644], ["Cu", "3a", 0, 0, 0], ["Au", "18f", 0.034, 0.2796, 0.3373]], "relaxed_in": "r²SCAN", "starting_structure": "a calculated one from the Alexandria database"}, "values": {"sites": {"Au": {"isomer_shift_mm_per_s": null, "quadrupole_splitting_mm_per_s": -0.12, "Vzz_1e21_V_per_m2": -1.03, "asymmetry": 0.86, "Vzz_axis": "at 68° to its shortest bond (to Pd)", "contact_hyperfine_field_T": null}}}, "ground_state": {"method": "r²SCAN", "program": "dft", "energy_above_hull_meV_per_atom": 15, "magnetic_order": "ferromagnetic", "kind_of_order_is_decided_in_this_method": false}, "notes_on_the_results": {"notes": ["The parameters are for atoms at rest. Velocities are for the γ ray of 77.3 keV. The splitting has the sign of eQVzz, for the ground level's tabulated quadrupole moment Q of +547 mb (Stone, IAEA, INDC(NDS)-0833, 2021).", "At Au the isomer shift comes out as +0.56 mm/s.", "At Au the calculation gives a contact hyperfine field of −9.7 T, counted as positive along the crystal's net spin moment.", "By Löwdin's projections in the DFT code, Au's d orbitals hold 9.73 electrons, and dxy + dx²−y² − (dxz + dyz)/2 − dz² is 0.00, with z along the axis of Vzz. These counts move charge from anions to cations, so they compare only between sites with like neighbours, and to about 0.03 electron. A positive imbalance makes Vzz more positive, but uneven p orbitals, which aren't counted, often outweigh it.", "The isomer shift is against a source in Pt, from the density at the nucleus by a straight line that is fitted to the measured shifts of 12 sites. It misses those by nearly a fifth of their range, so the shift isn't given as a value.", "The remaining notes are on the crystal's structure and ground state.", "The magnetic order is undecided, since the lowest states are too close to rank with confidence. DFT often gives a metal weak moments that the real one lacks, so this one's may not be real."]}, "run_times": {"this_property": ["r²SCAN single point with electric field gradients (19 atoms, 756 k-points, spin-polarised): 6.6 min on 16 vCPUs (Intel Xeon).", "r²SCAN single point with electric field gradients on a coarser k-mesh as a check (19 atoms, 320 k-points, spin-polarised): 3.0 min on 16 vCPUs (Intel Xeon).", "r²SCAN single point (19 atoms, 320 k-points, spin-polarised): 2.4 min on 16 vCPUs (Intel Xeon).", "Together these used 3.2 vCPU-hours."]}}